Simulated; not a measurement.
{"formula": "SrAu6Ge", "space_group": "R-3m", "property": "band gap", "method": {"name": "HSE06, without phonons or spin–orbit coupling", "program": "dft", "known_error": "In our tests HSE06 closed several narrow gaps, of up to 0.3 eV, and an optical one of 0.75 eV. A zero can also be false where the real crystal has a lower symmetry."}, "structure": {"cell": {"a": 6.881, "c": 12.913}, "sites": [["Sr", "3a", 0, 0, 0], ["Au", "18h", 0.1319, 0.8681, 0.2301], ["Ge", "3b", 0, 0, 0.5]], "relaxed_in": "r²SCAN", "starting_structure": "a calculated one from the Alexandria database"}, "values": {"band_gap_eV": 0.0, "band_gap_with_spin_orbit_eV": null}, "ground_state": {"method": "r²SCAN", "program": "dft", "energy_above_hull_meV_per_atom": 81, "band_gap_eV": 0.0, "band_gap_with_spin_orbit_eV": 0.0, "magnetic_order": "none"}, "notes_on_the_results": {"notes": ["HSE06 with spin–orbit coupling wasn't run, since so plain a metal would have no gap with it either."]}, "run_times": {"this_property": ["HSE06 single point with band energies (8 atoms, 80 k-points, bands at 8 k-points): 70 s on 16 vCPUs (Intel Xeon)."]}}